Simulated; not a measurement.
{"formula": "MnVF5·2H2O", "space_group": "Imma", "property": "Bader charges", "method": {"name": "r²SCAN+U (U = 1.7 eV on Mn and 1 eV on V), with Bader's analysis of the density", "program": "our DFT code", "known_error": "In our tests on over 100 crystals, our DFT code's and VASP's mean charges of an element differed by 0.01 e in the median, and by about 0.3 e at most, in perchlorates, where our DFT code's match a calculation with all the electrons."}, "notes": ["A Bader charge is not an oxidation state: in a salt it's usually smaller, and in an alloy it also counts how the atoms share the space.", "Our own script averages the atoms' charges, and gives any maximum of the density on a bond between two like atoms of a non-metal or metalloid to those atoms.", "The remaining notes are on the crystal's structure and ground state.", "In our tests on five chlorides and bromides, the gap in r²SCAN with a U was up to 1.5 eV too narrow. We have tested no fluoride, whose gap may be several eV too narrow.", "r²SCAN+U can choose the wrong magnetic order, or give one to a crystal that really has none."], "caution": "The crystal's structure or ground state is in some doubt; see the notes after the results.", "values": {"mean_charges_e": {"Mn": 1.67, "V": 2.13, "O": -1.26, "H": 0.64, "F": -0.77}, "mean_basin_volumes_Å3": {"Mn": 10.1, "V": 7.8, "O": 17.9, "H": 1.8, "F": 14.5}}, "structure": {"cell": {"a": 7.666, "b": 10.916, "c": 6.574}, "sites": [["Mn", "4a", 0, 0, 0], ["V", "4c", 0.25, 0.25, 0.25], ["O", "8h", 0, 0.0695, 0.6946], ["H", "16j", 0.1011, 0.0917, 0.6135], ["F", "4e", 0, 0.25, 0.3292], ["F", "16j", 0.2103, 0.1248, 0.0497]], "relaxed_in": "r²SCAN+U (U = 1.7 eV on Mn and 1 eV on V)", "starting_structure": "a calculated one from the Materials Project"}, "ground_state": {"method": "r²SCAN+U", "program": "our DFT code", "energy_above_hull_meV_per_atom": 0, "magnetic_order": "antiferromagnetic", "kind_of_order_is_decided_in_this_method": false}, "notes_on_the_results": {"notes": ["The basins leave out 3% of the cell, where the density is under 0.001 electrons per bohr³.", "The remaining notes are on the crystal's structure and ground state.", "The magnetic order is undecided, since the lowest states are too close to rank with confidence.", "The gap depends on the order: in r²SCAN+U and on the same k-points, another state, with a net moment of 5.0 μB per formula unit, has a gap that is 0.05 eV narrower."]}, "run_times": {"this_property": ["Our DFT code, r²SCAN+U single point with Bader charges (26 atoms, 144 k-points, spin-polarised): 71 s on 16 vCPUs (AMD EPYC)."]}}